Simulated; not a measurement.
{"formula": "C15H8Br2O3", "space_group": "P-1", "property": "spin–orbit splittings at the band edges", "method": {"name": "r²SCAN with spin–orbit coupling", "program": "dft", "known_error": "In our tests on 11 semiconductors with no atom heavier than tellurium, r²SCAN's split-off energies were typically 5% under the measured ones (in Carrier and Wei, arXiv:cond-mat/0403409), while its gaps are usually too narrow, and its spin splittings have had only one test against measurement (Sakano et al., arXiv:1205.3005)."}, "notes": ["The bands, and so the gap, were made self-consistent with spin–orbit coupling, with no atom moved.", "The crystal has an inversion, which with time reversal keeps every level twofold, so no band's spins are split.", "Coordinates of k are in the reciprocal axes of the conventional cell.", "The remaining notes are on the crystal's structure and ground state.", "In a crystal of molecules, the gap in r²SCAN+rVV10 was typically 35 to 45% narrower than by G₀W₀ in our tests."], "structure": {"cell": {"a": 6.762, "b": 6.786, "c": 14.703, "alpha": 91.71, "beta": 101.79, "gamma": 99.02}, "sites": [["C", "2i", 0.1834, 0.1609, 0.3424], ["C", "2i", 0.2099, 0.2343, 0.2579], ["C", "2i", 0.2065, 0.2953, 0.4184], ["C", "2i", 0.1981, 0.3236, 0.7695], ["C", "2i", 0.213, 0.392, 0.8609], ["C", "2i", 0.229, 0.4671, 0.7066], ["C", "2i", 0.2606, 0.4374, 0.2472], ["C", "2i", 0.2572, 0.501, 0.4097], ["C", "2i", 0.2587, 0.5973, 0.8867], ["C", "2i", 0.2845, 0.5697, 0.3234], ["C", "2i", 0.2694, 0.616, 0.5798], ["C", "2i", 0.2756, 0.6725, 0.7326], ["C", "2i", 0.2862, 0.6545, 0.4866], ["C", "2i", 0.2913, 0.7412, 0.8247], ["C", "2i", 0.3027, 0.7666, 0.6499], ["H", "2i", 0.15, 0.0021, 0.3505], ["H", "2i", 0.165, 0.1658, 0.7483], ["H", "2i", 0.1865, 0.238, 0.4844], ["H", "2i", 0.1902, 0.2866, 0.9132], ["H", "2i", 0.2825, 0.4897, 0.1805], ["H", "2i", 0.3272, 0.7287, 0.3174], ["H", "2i", 0.3292, 0.8987, 0.8464], ["H", "2i", 0.3685, 0.9692, 0.5753], ["O", "2i", 0.2232, 0.4304, 0.6146], ["O", "2i", 0.3315, 0.8358, 0.4716], ["O", "2i", 0.3524, 0.9601, 0.6413], ["Br", "2i", 0.1808, 0.0543, 0.153], ["Br", "2i", 0.2805, 0.6815, 0.0132]], "relaxed_in": "r²SCAN+rVV10", "starting_structure": "a measured one from the Crystallography Open Database"}, "values": {"r²SCAN_gap_without_the_coupling_eV": 2.35, "r²SCAN_gap_with_the_coupling_eV": 2.35, "valence_top_at": "near k = (0.08, 0.42, −0.58)", "conduction_bottom_at": "zone-boundary point k = (0.5, −0.5, 0)", "valence_spin_splitting_meV": 0, "valence_spin_splitting_coefficient_α_eV_Å": 0, "conduction_spin_splitting_meV": 0, "conduction_spin_splitting_coefficient_α_eV_Å": 0}, "ground_state": {"method": "r²SCAN+rVV10", "program": "dft", "energy_above_hull_meV_per_atom": 283, "magnetic_order": "none"}, "notes_on_the_results": {"notes": ["Without the coupling, neither edge is a threefold level that lies clear of the other bands, so no split-off energy is given.", "The remaining notes are on the crystal's structure and ground state.", "Its volume ends 7% smaller than in the measured structure from which it began. The calculation leaves out thermal and zero-point expansion."]}, "run_times": {"this_property": ["r²SCAN single point, 2 runs (56 atoms): 15 s (18 k-points) and 34 s (72 k-points) on 16 vCPUs (Intel Xeon).", "r²SCAN single point with band energies, 2 runs (56 atoms, 18 k-points): 21 s (bands at 59 k-points) and 43 s (bands at 71 k-points) on 16 vCPUs (Intel Xeon).", "r²SCAN+SOC single point with band energies (56 atoms, 18 k-points, with a search for the band edges over many further k-points): 47 s on 16 vCPUs (Intel Xeon).", "Together these used 43 vCPU-minutes."]}}